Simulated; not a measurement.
{"formula": "Mo4BeB3", "space_group": "Pmm2", "property": "orbital make-up of the electronic states", "method": {"name": "r²SCAN, with Löwdin's projections of the states", "program": "our DFT code", "known_error": "In our tests on 61 crystals, our DFT code and VASP agreed within 0.05 eV on a centre and 1 point on a share nine times in ten, but another choice of orbitals often changes a share by 10 to 60% of itself, and typically moves a centre by 0.1 eV, or by 0.3 for an early metal's d and 0.7 for a metal's p."}, "notes": ["Our DFT code projects the states on free atoms' orbitals, made orthogonal by Löwdin's method, and our own script averages over energy, so counts and shares are approximate.", "A shell's centre is the mean energy of the middle 80% of its filled states, over all its element's atoms, and its marks are the means around their 10% and 90% points. Its count includes its share of the bonds, so a formally empty shell has one too.", "Energies are from the Fermi level, and states are counted down to −17 eV. A shell may have gaps between its marks, so its centre is a mean and needn't be a level. Weight in a distant band can pull a mark far out, and the centre too.", "Densities of states are of both spins, and are converged to about 5%, except beside narrow peaks and in dips. Those at the Fermi level are averaged over about 0.1 eV, so beside a steep edge they take in its tail.", "The rest of the states lies in shells that aren't named, such as most elements' outer s, or in no orbital, as between the atoms. Most metals' empty p shells aren't projected on, so their neighbours' counts and shares take in part of that weight."], "structure": {"cell": {"a": 3.121, "b": 3.16, "c": 8.55}, "sites": [["Mo", "1a", 0, 0, 0], ["Mo", "1b", 0, 0.5, 0.4944], ["Mo", "1c", 0.5, 0, 0.2866], ["Mo", "1d", 0.5, 0.5, 0.7932], ["Be", "1a", 0, 0, 0.7072], ["B", "1b", 0, 0.5, 0.2024], ["B", "1c", 0.5, 0, 0.5771], ["B", "1d", 0.5, 0.5, 0.0834]], "relaxed_in": "r²SCAN", "starting_structure": "a calculated one from the Alexandria database"}, "values": {"filled_shells": {"Mo 4d": {"electrons_per_atom": 5.1, "centre_eV": -3.52, "lower_mark_eV": -7.0, "upper_mark_eV": -0.9}, "B 2p": {"electrons_per_atom": 2.4, "centre_eV": -5.0, "lower_mark_eV": -8.6, "upper_mark_eV": -2.5}}, "states_at_the_fermi_level_per_eV_per_atom": 0.4, "mean_states_per_eV_per_atom_in_ranges_from_the_fermi_level": {"−1.5 to 0 eV": 0.3, "−0.3 to 0 eV": 0.39, "0 to 0.3 eV": 0.42, "0 to 1.5 eV": 0.49}, "shares_at_the_fermi_level_percent": {"Mo 4d": 87, "B 2p": 9, "the rest": 4}, "states_at_the_fermi_level_per_eV_per_atom_of_its_element": {"Mo 4d": 0.69, "B 2p": 0.093}}, "ground_state": {"method": "r²SCAN", "program": "our DFT code", "energy_above_hull_meV_per_atom": 9, "magnetic_order": "none"}, "notes_on_the_results": {"notes": ["Within 1.5 eV of the Fermi level the density of states, per eV and atom and averaged over about 0.1 eV, is highest (0.70) at the upper end of that range. Within 1.5 eV of the Fermi level it is lowest (0.16) at −1.35 eV."]}, "run_times": {"this_property": ["Our DFT code, r²SCAN single point with density of states (8 atoms, 484 k-points, 3,528-point k-mesh for the density of states): 15 s on 16 vCPUs (AMD EPYC)."]}}